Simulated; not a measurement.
{"formula": "Sr2ZnP2", "space_group": "Cmc2_1", "property": "piezoelectric response", "method": {"name": "r²SCAN+rVV10, from the Berry phases and stresses of strained cells, the Born charges and the vibrations at Γ, at 0 K, with the response to a field in r²SCAN", "program": "dft", "known_error": "In our tests of r²SCAN on three crystals like wurtzite, d₃₃ was 2 to 20% from the measured one, and a soft crystal's coefficients, or those whose electrons' and atoms' parts largely cancel, can be much further off."}, "notes": ["The coefficients are the independent ones of one domain, in Voigt's notation, with x along a and y in the plane of a and b. e is for a held strain, and d for a free crystal. Both change sign in the inverted crystal.", "The remaining notes are on the crystal's structure and ground state.", "The gap in r²SCAN+rVV10 is typically 20 to 30% too narrow, by our tests."], "structure": {"cell": {"a": 4.197, "b": 16.093, "c": 7.395}, "sites": [["Sr", "4a", 0, 0.0348, 0], ["Sr", "4a", 0, 0.2064, 0.3281], ["Zn", "4a", 0, 0.4054, 0.1412], ["P", "4a", 0, 0.165, 0.7215], ["P", "4a", 0, 0.4385, 0.7982]], "relaxed_in": "r²SCAN+rVV10", "starting_structure": "a calculated one from the Alexandria database"}, "values": {"largest_longitudinal_e_C_per_m2": 0.93, "largest_longitudinal_d_pC_per_N": 35.3, "largest_shear_d_pC_per_N": 65.4, "size_of_hydrostatic_d_pC_per_N": 3.4, "largest_longitudinal_g_mV_m_per_N": 143, "largest_thickness_coupling_k2_percent": 6.8, "largest_shear_thickness_coupling_k2_percent": 27.1, "largest_clamped_film_e31f_C_per_m2": 1.79, "largest_harvesting_figure_GPa": 18.6, "e_C_per_m2": {"e15": -0.08, "e24": -0.68, "e31": 0.07, "e32": -1.26, "e33": 0.93}, "d_pC_per_N": {"d15": -1.9, "d24": -24.9, "d31": 4.3, "d32": -42.9, "d33": 35.3}, "elastic_constants_GPa": {"C11": 119, "C12": 36.0, "C13": 31.5, "C22": 67.6, "C23": 42.3, "C33": 74.0, "C44": 27.3, "C55": 43.1, "C66": 42.0}}, "ground_state": {"method": "r²SCAN+rVV10", "program": "dft", "energy_above_hull_meV_per_atom": 0, "magnetic_order": "none"}, "notes_on_the_results": {"notes": ["The longitudinal e is largest in size along c, at +0.93 C/m². Of that, +0.18 comes from the electrons with the atoms held, and +0.75 from the atoms' shifts.", "A plate's most nearly longitudinal thickness vibration has a coupling k² of up to 6.8%, with the plate's normal along c. Along it, the static permittivity with the cell held is 18.1, and the stiffness against stretching is 74 GPa. A shear thickness vibration's k² is up to 27.1%, with the normal along (x, y, z) = (0.00, 0.56, 0.83). Its motion is along (x, y, z) = (0.00, 0.79, −0.61), with an e of 0.97 C/m² in size and a stiffness at zero field of 16.1 GPa. The static permittivity along that normal is 17.9.", "In a film that its substrate holds in the plane, the transverse coefficient e₃₁,f, which is the charge on its faces for a stretch in the plane, is up to 1.79 C/m² in size, with the film's normal along c. With that normal, e₃₁,f is −1.79 C/m² for a stretch along (x, y, z) = (0.00, 1.00, 0.00), against −0.32 for one across that. Of the −1.79, −0.15 comes from the electrons with the atoms held, and −1.64 from the atoms' shifts. The harvesting figure e₃₁,f²/ε is up to 18.6 GPa, with the normal along c, where the film's relative permittivity is 19.4.", "In size, the largest longitudinal d is 35.3 pC/N, along c. The largest voltage coefficient g of a plate with electrodes on its faces, which is d over the free crystal's permittivity, both along its normal, is 143 mV m/N, along c. The largest shear coefficient of any cut is 65.4 pC/N in size, with the field along (x, y, z) = (0.00, 0.54, 0.84), and the shear in a plane that contains the field. The hydrostatic coefficient, which is the polarisation that an equal pressure on all sides gives, is 3.4 pC/N in size. For a field along the polar axis, in whichever sense gives the larger result, the least of the three principal strain coefficients is −35.3 pC/N."]}, "run_times": {"this_property": ["r²SCAN+rVV10 finite-difference Γ-point phonons with their ground state (10 atoms, 120 k-points): 73 s on 16 vCPUs (AMD EPYC).", "r²SCAN DFPT permittivity and Born charges with their ground state (10 atoms, 120 k-points, 540-point k-mesh for the density and further k-points of its own for the field's response): 64 s on 16 vCPUs (AMD EPYC).", "r²SCAN+rVV10 single point with Berry-phase polarisation, 7 runs (10 atoms, 320 k-points): 13 to 22 s each on 16 vCPUs, summing to 2.0 min.", "Together these used 68 vCPU-minutes."]}}